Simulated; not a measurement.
{"formula": "LiLa4NiO8", "space_group": "Cmmm", "property": "surface energy and band edges", "of": {"face": "(0 1 0)", "termination": "2 O, with 2 La at 0.53 Å beneath it as cut"}, "method": {"name": "r²SCAN+U (U = 2.4 eV on Ni) on a slab, with HSE06 for the band edges that are marked so", "program": "dft", "known_error": "Magnets with a gap are untested, and on ten faces of other crystals ionisation energies were on average 0.8 eV too low in r²SCAN and 0.4 eV off in HSE06, and up to 1.7 and 1.1 too low. No slab in those tests had a U."}, "notes": ["The slab was started in the crystal's magnetic order, and no other was tried at the face.", "The band edges are the crystal's own, and leave out the face's states in the gap.", "The moments are sizes, for each element's outermost atoms, however deep those lie. Each is within a sphere whose radius is about 0.4 of its atom's shortest bond, so a change in that bond at the face changes the value by that alone.", "The cut breaks 14.2 La–O (2.35 to 2.42 Å) bonds per nm², for the two new faces together.", "In the slab's middle, the orbitals that have a U started from the crystal's own filling. Near its faces they went on from a thinner slab's, which had started from that too. The free atoms were slightly shaken. The outer ions' other fillings weren't searched, and one may lie lower.", "The slab is bare and stoichiometric. A learned potential (PET-OMat) chose its cut and starting positions, from which r²SCAN+U relaxed it, with its middle held. A reconstruction may have been missed.", "The remaining notes are on the crystal's structure and ground state.", "In our tests on oxides, the gap in r²SCAN with a U missed measured ones by 0.5 eV on average, and was about as often too wide as too narrow.", "r²SCAN+U can choose the wrong magnetic order, or give one to a crystal that really has none."], "caution": "Some of these results are doubtful; see the notes after them.", "values": {"surface_energy_J_per_m2": 1.09, "ionisation_energy_eV": 4.8, "electron_affinity_eV": 2.67, "ionisation_energy_hse06_eV": 5.48, "electron_affinity_hse06_eV": 1.84, "gap_at_face_eV": 1.88, "filled_surface_states_above_valence_top_eV": 0.26, "tensile_surface_stress_averaged_over_directions_N_per_m": 2.9, "outer_atoms_move_out_from_slab_middle_A": {"O": -0.05}, "moment_within_spheres_of_topmost_atoms_μB": {"Ni": 0.86}, "their_moment_within_spheres_in_the_crystal_μB": {"Ni": 0.89}}, "structure": {"cell": {"a": 5.312, "b": 12.866, "c": 5.315}, "sites": [["Li", "2a", 0, 0, 0], ["La", "4i", 0, 0.3628, 0], ["La", "4j", 0, 0.1364, 0.5], ["Ni", "2c", 0.5, 0, 0.5], ["O", "4i", 0, 0.1799, 0], ["O", "4j", 0, 0.3244, 0.5], ["O", "8o", 0.2543, 0, 0.2565]], "relaxed_in": "r²SCAN+U (U = 2.4 eV on Ni)", "starting_structure": "a calculated one from the Materials Project", "slab": {"atoms": 84, "thickness_A": 19.3, "surface_cell": {"a": 7.51, "b": 7.51, "gamma": 90.0}}}, "ground_state": {"method": "r²SCAN+U", "program": "dft", "energy_above_hull_meV_per_atom": 0, "magnetic_order": "antiferromagnetic"}, "notes_on_the_results": {"notes": ["In HSE06 the crystal and the slab may have their open shells in different states, so its band edges are less sure."]}, "run_times": {"this_property": ["The learned potential PET-OMat, first guess at the structure, which DFT may not use (28 atoms): 11 s on 4 vCPUs (AMD EPYC).", "The learned potential PET-OMat, screening and relaxations of candidate slabs, 4 runs: from 91 s (at most 96 atoms, 1 face) to 6.7 min (at most 200 atoms, 7 faces) on 16 vCPUs (AMD EPYC), summing to 13 min.", "r²SCAN+U relaxation in a fixed cell, 11 runs (spin-polarised): from 50 s (28 atoms, 36 k-points, 5 steps) to 5.8 min (140 atoms, 4 k-points, cell with vacuum, 7 steps) on 16 vCPUs (AMD EPYC), summing to 27 min.", "r²SCAN+U single point, 17 runs (spin-polarised): from 8 s (28 atoms, 36 k-points) to 18 min (140 atoms, 9 k-points, cell with vacuum) on 16 vCPUs (AMD EPYC), summing to 40 min.", "r²SCAN+U single point (140 atoms, 49 k-points, spin-polarised, cell with vacuum): 29 min on 32 vCPUs (AMD EPYC).", "r²SCAN+U single point with band energies, 4 runs (9 k-points, bands at 20 k-points, spin-polarised, cell with vacuum): from 3.9 min (84 atoms) to 13 min (140 atoms) on 16 vCPUs (AMD EPYC), summing to 26 min.", "r²SCAN+U single point with band energies (28 atoms, 18 k-points, bands at 1 k-point, spin-polarised): 22 s on 4 vCPUs (AMD EPYC).", "HSE06 single point with band energies (28 atoms, 18 k-points, bands at 4 k-points, spin-polarised): 55 s on 16 vCPUs (AMD EPYC).", "HSE06 single point, 3 runs (56 atoms, 4 k-points, spin-polarised, cell with vacuum): 75 min to 2.1 h each on 16 vCPUs (AMD EPYC), summing to 5.4 h.", "HSE06 single point (84 atoms, 4 k-points, spin-polarised, cell with vacuum): 4.4 h on 32 vCPUs (AMD EPYC).", "Together these used 272 vCPU-hours.", "These runs were for 5 cuts of its faces together."]}}